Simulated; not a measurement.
{"formula": "Pa2SbN2", "space_group": "I4/mmm", "property": "band gap", "method": {"name": "HSE06, without phonons or spin–orbit coupling", "program": "dft", "known_error": "In our tests HSE06 and r²SCAN disagreed on which magnets are half-metals, as on Co₂MnSi and Co₂FeSi, and we have no test of one spin's gap against measurement."}, "notes": ["HSE06 exaggerates a metal's splitting of the spins, and can make a half-metal of one that really has no such gap, or no moments.", "The calculation keeps the crystal's symmetry, so it could miss a gap that needs orbitals or charges to order, or atoms to pair.", "The remaining notes are on the crystal's structure and ground state.", "Few compounds of Pa have been made, so a missing competing phase is likelier than usual.", "A partly filled 5f shell has several states in r²SCAN, and a calculation can end in one that is up to 0.1 eV per atom above the lowest, with another gap and another ranking of the magnetic orders. In our tests, r²SCAN's volumes for metals with moments on uranium, plutonium or americium ran from 6% too small to 15% too large.", "The ground state's moments on protactinium are the spins alone, without the orbital moments that spin–orbit coupling brings. The real moments on protactinium, and their order, may be quite different, and in many such metals they vanish.", "DFT can miss strong correlation in the 5f bands of protactinium, so the real states at the Fermi level may be quite different.", "r²SCAN can give a metal moments that are too large, or that the real one lacks, and can choose the wrong order."], "caution": "The crystal's structure or ground state is in some doubt; see the notes after the results.", "values": {"band_gap_eV": 0.0, "gap_of_one_spin_eV": 0.44, "sizes_of_the_largest_moments_within_atomic_spheres_μB": {"Pa": 0.28}}, "structure": {"cell": {"a": 3.933, "c": 12.301}, "sites": [["Pa", "4e", 0, 0, 0.3457], ["Sb", "2a", 0, 0, 0], ["N", "4d", 0, 0.5, 0.25]], "relaxed_in": "r²SCAN", "starting_structure": "a calculated one from the Alexandria database"}, "ground_state": {"method": "r²SCAN", "program": "dft", "energy_above_hull_meV_per_atom": 0, "band_gap_eV": 0.0, "band_gap_with_spin_orbit_eV": 0.0, "magnetic_order": "ferromagnetic", "kind_of_order_is_decided_in_this_method": false}, "notes_on_the_results": {"notes": ["The valence and conduction bands overlap, by at least 0.11 eV.", "It is a half-metal in HSE06: the minority spin has a gap of 0.44 eV, with the Fermi level about 0.2 eV above the gap's lower edge.", "In r²SCAN it isn't a half-metal.", "The remaining notes are on the crystal's structure and ground state.", "The magnetic order is undecided, since the lowest states are too close to rank with confidence."]}, "run_times": {"this_property": ["HSE06 single point with band energies, 2 runs (5 atoms, 147 k-points, bands at 8 k-points, spin-polarised): 2.5 to 4.0 min each on 16 vCPUs (Intel Xeon).", "PBEsol+U single point, 3 runs (5 atoms, 32 k-points, spin-polarised): 6 to 8 s each on 4 vCPUs (Intel Xeon), summing to 20 s.", "PBEsol+U search for the lowest filling of the orbitals (5 atoms, 32 k-points, spin-polarised, light settings): 7 s on 4 vCPUs (Intel Xeon).", "Together these used 1.8 vCPU-hours."]}}